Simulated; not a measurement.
{"formula": "Mg3In2Ga4", "space_group": "C2/c", "property": "relaxed structure and formation energy", "method": {"name": "r²SCAN", "program": "dft", "known_error": "On alloys and other crystals with few anions or none in our tests, it missed measured formation enthalpies by 0.05 eV per atom and volumes by 1.5% on average. Its competing phases and elements may have used any of our builds. Put on one zero, their energies agreed within 0.13 meV per atom in nine of ten, but about one magnetic run in fifty ended in another state."}, "notes": ["The hull is built from a list of measured and predicted phases of these elements, in the same method. Most of those were relaxed by a learned potential and then loosely by DFT, which in a few left the potential's cell as it was.", "The states at the Fermi level are averaged over about 0.1 eV.", "A label such as Mg1 counts that element's sites, in the structure's order.", "The formation energy is relative to hcp Mg, tetragonal In and α-Ga.", "Our list of phases has no other structure of this formula, so none was compared."], "values": {"formation_energy_eV_per_atom": -0.05, "energy_above_hull_meV_per_atom": 96, "cohesive_energy_eV_per_atom": 2.42, "band_gap_eV": 0.0, "states_at_fermi_level_per_eV_per_atom": 0.35, "unenhanced_sommerfeld_coefficient_mJ_per_K2_per_mol_of_atoms": 0.83, "density_g_per_cm3": 5.28, "volume_Å3_per_atom": 20.31, "magnetic_order": "none", "dimensions_of_bonding": 3, "is_polar": false, "nearest_neighbours_Å": {"Ga–Ga": 2.71, "Mg–Ga": 2.85, "In–Ga": 3.04}, "neighbours": {"Mg1": "4 Ga (2 at 2.87 and 2 at 3.43 Å), 6 In (2 at 3.08, 2 at 3.12 and 2 at 3.18 Å) and 2 Mg at 3.47 Å", "Mg2": "8 Ga at 2.85 to 3.01 Å, 2 In at 3.06 and 3.10 Å and 3 Mg (1 at 3.47 and 2 at 3.54 Å)", "In": "5 Ga at 3.04 to 3.27 Å, 5 Mg at 3.06 to 3.18 Å and 3 In (2 at 3.47 and 1 at 3.49 Å)", "Ga1": "4 Ga at 2.74 to 3.16 Å, 5 Mg at 2.85 to 3.01 Å and 1 In at 3.07 Å", "Ga2": "2 Ga at 2.71 and 2.86 Å, 5 Mg (4 at 2.93 to 2.97 and 1 at 3.43 Å) and 4 In at 3.04 to 3.27 Å"}, "lowest_mixture_of_other_formulas": [{"formula": "MgInGa", "space_group": "F-43m", "share_of_atoms": 0.667, "formation_energy_eV_per_atom": -0.144, "structure_is_from": "Alexandria"}, {"formula": "MgGa2", "space_group": "P6_3/mmc", "share_of_atoms": 0.333, "formation_energy_eV_per_atom": -0.149, "structure_is_from": "the Materials Project"}], "energy_above_that_mixture_meV_per_atom": 96}, "structure": {"cell": {"a": 14.18, "b": 10.056, "c": 5.219, "beta": 100.7}, "sites": [["Mg", "4e", 0, 0.1379, 0.25], ["Mg", "8f", 0.1553, 0.3813, 0.1044], ["In", "8f", 0.1254, 0.1139, 0.8056], ["Ga", "8f", 0.0494, 0.3764, 0.5475], ["Ga", "8f", 0.2459, 0.1394, 0.3496]], "relaxed_in": "r²SCAN", "before_relaxation": {"source": "a calculated one from the Alexandria database", "space_group": "C2/c", "cell": {"a": 14.053, "b": 10.338, "c": 5.43, "beta": 104.81}, "sites": [["Mg", "4e", 0, 0.1458, 0.25], ["Mg", "8f", 0.1594, 0.3817, 0.1005], ["In", "8f", 0.119, 0.1146, 0.8069], ["Ga", "8f", 0.0502, 0.38, 0.543], ["Ga", "8f", 0.2396, 0.139, 0.3545]]}}, "notes_on_the_results": {"notes": ["DFT reaches this structure both by itself and after a learned potential has taken the relaxation's first steps. No distortion of lower symmetry was looked for, except any that an order of spins or orbitals brings, so the crystal may be unstable against one.", "No moments survive from a start with parallel spins."]}, "run_times": {"relaxation_and_ground_state": ["The learned potential PET-MAD, first guess at the structure, which DFT may not use (18 atoms): 15 s on 4 vCPUs (AMD EPYC).", "r²SCAN single point, 2 runs (18 atoms, spin-polarised): 51 s (32 k-points) and 52 s (30 k-points) on 4 vCPUs (Intel Xeon).", "r²SCAN single point, 6 runs (18 atoms): from 10 s (96 k-points, spin-polarised, light settings) to 23 s (288 k-points) on 16 vCPUs, summing to 85 s.", "r²SCAN relaxation, 4 runs (18 atoms): from 9 s (36 k-points, 4 steps) to 38 s (112 k-points, 7 steps) on 16 vCPUs, summing to 1.8 min.", "r²SCAN single point with band energies (18 atoms, 135 k-points, bands at 200 k-points): 82 s on 16 vCPUs (Intel Xeon).", "Together these used 80 vCPU-minutes."]}}